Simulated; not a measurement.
{"formula": "SrYCuTe3", "space_group": "P2_1/m", "property": "refractive index and optical absorption", "method": {"name": "r²SCAN+rVV10 by independent particles, moved to HSE06's gap, without excitons, local fields, phonons or spin–orbit coupling", "program": "dft", "known_error": "In our tests on 54 crystals with direct gaps over 1.2 eV, it missed the refractive index measured below the gap by 3% on average, while Abbe numbers were about a quarter too high, and absorption near the edge was often only half the measured."}, "notes": ["If p, d or f levels of Te form a band edge, spin–orbit coupling mixes them, which can brighten a weak or forbidden transition, though not one that parity forbids, and can shrink the spread between polarisations.", "The onsets share the error of HSE06's gap. In our tests on 80 compounds of Cu or Ag, HSE06 missed the measured gap by 0.35 eV on average, and was usually too narrow.", "The remaining notes are on the crystal's structure and ground state.", "r²SCAN+rVV10 puts Cu's and Ag's filled d levels too high, so such a compound's gap is typically 0.6 to 1.1 eV too narrow, and can close."], "caution": "Some of these results are doubtful; see the notes after them.", "values": {"refractive_index_at_long_wavelengths": 2.77, "electronic_permittivity": 7.66, "refractive_index_at_589_nm": 3.16, "refractive_index_at_589_nm_by_polarisation": {"at 34° from c": 3.02, "along b": 3.2, "at 48° from a": 3.25}, "birefringence_at_long_wavelengths": 0.105, "birefringence_at_589_nm": 0.227, "abbe_number": null, "onset_of_direct_absorption_at_1_per_μm_eV": 1.98, "onset_above_band_gap_eV": 0.95, "onset_of_direct_absorption_at_10_per_μm_eV": 2.75, "direct_absorption_at_589_nm_per_μm": 1.3, "efficiency_of_an_ideal_solar_cell_0.5_μm_thick_by_direct_absorption_percent": 13.4}, "structure": {"cell": {"a": 9.071, "b": 4.318, "c": 9.628, "beta": 103.74}, "sites": [["Sr", "2e", 0.1855, 0.25, 0.2452], ["Y", "2e", 0.674, 0.25, 0.1634], ["Cu", "2e", 0.0746, 0.25, 0.5771], ["Te", "2e", 0.0977, 0.25, 0.8629], ["Te", "2e", 0.5643, 0.25, 0.8312], ["Te", "2e", 0.7756, 0.25, 0.484]], "relaxed_in": "r²SCAN+rVV10", "starting_structure": "a calculated one from the Open Quantum Materials Database"}, "ground_state": {"method": "r²SCAN+rVV10", "program": "dft", "energy_above_hull_meV_per_atom": 15, "magnetic_order": "none"}, "notes_on_the_results": {"notes": ["Every transition is moved up by 0.47 eV, which makes the least direct gap 1.03 eV, as in HSE06. That is also its band gap.", "The transition across r²SCAN+rVV10's least direct gap, at Γ, is forbidden or nearly so: its Kane energy 2|p|²/m is under 0.01 eV. The first transition at that point whose mean Kane energy is 1 eV or more lies 1.46 eV higher.", "Direct absorption that is under 1 per μm, but can still matter in a thick piece, begins at the least direct gap of 1.03 eV.", "Some polarisation reaches 1 per μm at 1.73 eV, and at 2.15 eV all of them do, a spread of 0.42 eV. The first polarisation lies nearly perpendicular to the ab plane and the last along b, 90° apart.", "Up to 8 eV, the mean ε₂, smoothed by 0.1 eV, has peaks of 9.2 at 2.9 eV and 9.2 at 5.0 eV.", "Light of 589 nm lies above the direct gap, so the index there is the real part of a complex one, which we haven't tested and which can change fast with the wavelength. The mean index rises by 0.4623 from 656 to 486 nm, for an Abbe number of 4.7, which doesn't count, since the crystal absorbs at or near those wavelengths.", "Sunlight (AM1.5G) offers 46.4 mA/cm² above the band gap of 1.03 eV, of which a film 500 nm thick on a mirror, with no reflection at its front, absorbs 20.1. With only the radiative loss of a perfect absorber with that gap, a film's efficiency would be 13.4%.", "Spin–orbit coupling, which is left out, narrows the least direct gap by 0.14 eV, and may move the onsets by as much.", "The remaining notes are on the crystal's structure and ground state.", "The crystal's relaxation moved far from the starting structure.", "The crystal lies 15 meV per atom above another structure of this formula, one from our own calculations in space group Cmcm."]}, "run_times": {"this_property": ["HSE06 single point with band energies (12 atoms, 48 k-points, bands at 3 k-points): 52 s on 16 vCPUs (Intel Xeon).", "HSE06 single point (12 atoms, 48 k-points): 39 s on 16 vCPUs (Intel Xeon).", "r²SCAN+rVV10 single point with independent-particle optics (12 atoms, 80 k-points, 173 bands, k·p interpolation between the k-points): 3.3 min on 4 vCPUs (Intel Xeon).", "r²SCAN+rVV10 single point with independent-particle optics (12 atoms, 80 k-points, 1 k-point for the optics, 40 empty bands): 95 s on 4 vCPUs (Intel Xeon).", "Together these used 44 vCPU-minutes."]}}